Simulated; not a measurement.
{"formula": "K3Na(SeO4)2", "space_group": "C2/c", "property": "large polarons", "method": {"name": "r²SCAN, by Fröhlich's model and Feynman's solution of it, from the band masses, the Born charges and the vibrations at Γ", "program": "dft", "known_error": "In our tests on six simple semiconductors and halides, the electrons' coupling lay within 20% of the value that follows from measurements in five (listed by Devreese, arXiv:cond-mat/0004497) and was half of it in CuCl (whose measured phonon we took from memory), and holes, edges of d or f bands and compounds of Pb, Bi or Po weren't tested."}, "notes": ["Spin–orbit coupling is left out. Where an edge is made of the levels of Se, other than s levels, it can change that carrier's mass severalfold, and the other values change with the mass.", "Masses are in electron masses, at the polar phonons' energy from each band edge, and α is the Fröhlich coupling. The model leaves out short-range forces, which can trap a carrier whatever its α.", "Here k is in the reciprocal vectors of the cell that is given.", "The remaining notes are on the crystal's structure and ground state.", "The gap in r²SCAN is typically 20 to 30% too narrow, by our tests."], "values": {"electron_frohlich_coupling": 4.05, "electron_polaron_binding_meV": 154, "electron_polaron_mass_m_e": 1.5, "hole_frohlich_coupling": null, "hole_polaron_binding_meV": null, "hole_polaron_mass_m_e": null, "mean_longitudinal_polar_phonon_meV": 36}, "structure": {"cell": {"a": 10.098, "b": 5.859, "c": 15.001, "beta": 89.83}, "sites": [["K", "4e", 0, 0.0499, 0.25], ["K", "8f", 0.1714, 0.4793, 0.587], ["Na", "4a", 0, 0, 0], ["Se", "8f", 0.1633, 0.4853, 0.8636], ["O", "8f", 0.0837, 0.2452, 0.8845], ["O", "8f", 0.0853, 0.3046, 0.4158], ["O", "8f", 0.1708, 0.4567, 0.2574], ["O", "8f", 0.1865, 0.0327, 0.0933]], "relaxed_in": "r²SCAN", "starting_structure": "a measured one from the Crystallography Open Database"}, "ground_state": {"method": "r²SCAN", "program": "dft", "energy_above_hull_meV_per_atom": 0, "magnetic_order": "none"}, "notes_on_the_results": {"notes": ["ε∞ is 2.42 and ε₀ is 6.61, and 1/ε∞ − 1/ε₀, as a mean over directions, is 0.260. The longitudinal polar modes that screen most lie between 18 and 114 meV. One mean stands for them only roughly.", "Electrons, at Γ: the conductivity mass is 0.57, and α uses ⟨√m⟩² = 0.57. Summed over the polar modes, α is 4.05, and with a mean phonon of 36 meV the length √(ħ/2mω) is 13.7 Å. The polaron is bound by 154 meV, and its mass is 1.5.", "Holes, at Γ: the conductivity mass is 4.5, and α uses ⟨√m⟩² = 14, over 3 bands. Summed over the polar modes, α is 20.06, and with a mean phonon of 36 meV the length √(ħ/2mω) is 2.7 Å. The polaron is bound by 1640 meV, and its mass is 5500. With the band's anisotropy, the coupling is taken to add to the polaron's mass as α = 16.51 would in a round band. The bands' mixing, which is left out, would make the polaron heavier. By direction and band, the masses run from about 4.1 to 140 or more, so one mass stands for them only roughly. The polaron's binding and mass are unsure, since so strongly coupled a carrier may well trap itself and hop, which a large polaron's model doesn't describe. None of these numbers for the holes counts as a value, since their band is so far from a parabola that the fitted conductivity mass may be far too light, and since in r²SCAN another valley at a point near k = (0.37, 0.34, 0.22), or a flat stretch of the band, lies within 0.05 eV of their edge, and the model leaves that out."]}, "run_times": {"this_property": ["r²SCAN DFPT Γ-point phonons, permittivity and Born charges with their ground state (28 atoms, 24 k-points, further k-points of its own for the field's response): 1.9 min on 16 vCPUs (Intel Xeon).", "r²SCAN single point with band energies, 3 runs (28 atoms, 24 k-points): from 17 s (bands at 40 k-points) to 27 s (bands at 105 k-points) on 16 vCPUs (Intel Xeon), summing to 66 s.", "r²SCAN single point with band energies (28 atoms, 24 k-points, bands at 6 k-points): 23 s on 4 vCPUs (Intel Xeon).", "Together these used 49 vCPU-minutes."]}}